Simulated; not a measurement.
{"formula": "YCoRu2C", "space_group": "P4/mmm", "property": "orbital make-up of the electronic states", "method": {"name": "r²SCAN, with Löwdin's projections of the states", "program": "our DFT code", "known_error": "In our tests on 61 crystals, our DFT code and VASP agreed within 0.05 eV on a centre and 1 point on a share nine times in ten, but another choice of orbitals often changes a share by 10 to 60% of itself, and typically moves a centre by 0.1 eV, or by 0.3 for an early metal's d and 0.7 for a metal's p."}, "notes": ["Our DFT code projects the states on free atoms' orbitals, made orthogonal by Löwdin's method, and our own script averages over energy, so counts and shares are approximate.", "A shell's centre is the mean energy of the middle 80% of its filled states, over all its element's atoms, and its marks are the means around their 10% and 90% points. Its count includes its share of the bonds, so a formally empty shell has one too.", "Energies are from the Fermi level, and states are counted down to −12 eV, or −17 for Y 4d and C 2p. A shell may have gaps between its marks, so its centre is a mean and needn't be a level. Weight in a distant band can pull a mark far out, and the centre too.", "Densities of states are of both spins, and are converged to about 5%, except beside narrow peaks and in dips. Those at the Fermi level are averaged over about 0.1 eV, so beside a steep edge they take in its tail.", "The rest of the states lies in shells that aren't named, such as most elements' outer s, or in no orbital, as between the atoms. Most metals' empty p shells aren't projected on, so their neighbours' counts and shares take in part of that weight.", "The d shell of Y is wide enough to take in part of the neighbours' states, so its weight in the filled states and at the Fermi level can be too high.", "The remaining notes are on the crystal's structure and ground state.", "r²SCAN puts the magnetic metals Cr, Fe and Co too low in energy beside many of their compounds, so one that has been made can seem unstable, most of all where that element is among its competing phases.", "r²SCAN can give a metal moments that are too large, or that the real one lacks, and can choose the wrong order."], "values": {"filled_shells": {"Y 4d": {"electrons_per_atom": 2.1, "centre_eV": -2.59, "lower_mark_eV": -5.0, "upper_mark_eV": -0.9}, "Co 3d": {"electrons_per_atom": 7.6, "centre_eV": -2.47, "lower_mark_eV": -4.5, "upper_mark_eV": -0.9}, "Ru 4d": {"electrons_per_atom": 7.2, "centre_eV": -2.33, "lower_mark_eV": -5.1, "upper_mark_eV": -0.7}, "C 2p": {"electrons_per_atom": 3.3, "centre_eV": -5.36, "lower_mark_eV": -6.9, "upper_mark_eV": -2.5}}, "states_at_the_fermi_level_per_eV_per_atom": 0.4, "mean_states_per_eV_per_atom_in_ranges_from_the_fermi_level": {"−1.5 to 0 eV": 1.05, "−0.3 to 0 eV": 0.49, "0 to 0.3 eV": 0.31, "0 to 1.5 eV": 0.45}, "shares_at_the_fermi_level_percent": {"Ru 4d": 59, "Co 3d": 26, "Y 4d": 5, "C 2p": 2, "the rest": 8}, "states_at_the_fermi_level_per_eV_per_atom_of_its_element": {"Y 4d": 0.1, "Co 3d": 0.52, "Ru 4d": 0.59, "C 2p": 0.048}}, "structure": {"cell": {"a": 4.161, "c": 3.918}, "sites": [["Y", "1a", 0, 0, 0], ["Co", "1c", 0.5, 0.5, 0], ["Ru", "2e", 0, 0.5, 0.5], ["C", "1d", 0.5, 0.5, 0.5]], "relaxed_in": "r²SCAN", "starting_structure": "a calculated one from the Alexandria database"}, "ground_state": {"method": "r²SCAN", "program": "our DFT code", "energy_above_hull_meV_per_atom": 74, "magnetic_order": "antiferromagnetic"}, "notes_on_the_results": {"notes": ["Within 1.5 eV of the Fermi level the density of states, per eV and atom and averaged over about 0.1 eV, is highest (1.63) at −1.30 eV. Within 1.5 eV of the Fermi level it is lowest (0.26) at +1.10 eV."]}, "run_times": {"this_property": ["Our DFT code, r²SCAN single point with density of states (10 atoms, 324 k-points, 2,057-point k-mesh for the density of states, spin-polarised): 28 s on 16 vCPUs (AMD EPYC)."]}}